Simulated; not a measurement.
{"formula": "SrCuCrSe3", "space_group": "P2_1/m", "property": "refractive index and optical absorption", "method": {"name": "r²SCAN by independent particles, moved to HSE06's gap, without excitons, local fields, phonons or spin–orbit coupling", "program": "dft", "known_error": "We have no test on magnets, and in our tests on 54 other crystals with direct gaps over 1.2 eV, it missed the refractive index measured below the gap by 3% on average."}, "notes": ["HSE06 can open a false gap in a magnetic chalcogenide, pnictide or intermetallic compound of V, Cr, Fe, Co or Ni that is really a metal, or make a real gap far too wide: in one of our tests three times the measured one.", "The onsets share the error of HSE06's gap. In our tests on 44 magnetic insulators of 3d metals, HSE06 missed the measured gap, mostly an edge of absorption, by 0.7 eV on average, and was usually too wide.", "The remaining notes are on the crystal's structure and ground state.", "r²SCAN can choose the wrong magnetic order, or give one to a crystal that really has none."], "caution": "Some of these results are doubtful; see the notes after them.", "values": {"refractive_index_at_long_wavelengths": 2.91, "electronic_permittivity": 8.45, "refractive_index_at_589_nm": 3.46, "refractive_index_at_589_nm_by_polarisation": {"at 12° from a": 3.24, "along b": 3.47, "at 28° from c": 3.66}, "birefringence_at_long_wavelengths": 0.266, "birefringence_at_589_nm": 0.412, "abbe_number": null, "onset_of_direct_absorption_at_1_per_μm_eV": 1.17, "onset_above_band_gap_eV": 0.13, "onset_of_direct_absorption_at_10_per_μm_eV": 2.11, "direct_absorption_at_589_nm_per_μm": 9.9, "efficiency_of_an_ideal_solar_cell_0.5_μm_thick_by_direct_absorption_percent": 26.2}, "structure": {"cell": {"a": 7.891, "b": 3.911, "c": 8.827, "beta": 105.72}, "sites": [["Sr", "2e", 0.2026, 0.25, 0.2572], ["Cu", "2e", 0.0754, 0.25, 0.585], ["Cr", "2e", 0.6697, 0.25, 0.153], ["Se", "2e", 0.1193, 0.25, 0.8694], ["Se", "2e", 0.5474, 0.25, 0.8554], ["Se", "2e", 0.7501, 0.25, 0.4574]], "relaxed_in": "r²SCAN", "starting_structure": "a calculated one from the Open Quantum Materials Database"}, "ground_state": {"method": "r²SCAN", "program": "dft", "energy_above_hull_meV_per_atom": 40, "magnetic_order": "antiferromagnetic"}, "notes_on_the_results": {"notes": ["Every transition is moved up by 0.59 eV, which makes the least direct gap 1.04 eV, as in HSE06. That is also its band gap.", "The transition across r²SCAN's least direct gap is forbidden or nearly so: its Kane energy 2|p|²/m is under 0.01 eV. The first transition at that point whose mean Kane energy is 1 eV or more lies 1.87 eV higher.", "Some polarisation reaches 1 per μm at 1.11 eV, and at 1.66 eV all of them do, a spread of 0.55 eV. The first polarisation lies along b and the last at 34° from c, 90° apart. In between, the strongest absorption falls back to 1.9 per μm, at 1.44 eV.", "Up to 8 eV, the mean ε₂, smoothed by 0.1 eV, has peaks of 6.3 at 3.0 eV, 7.1 at 3.5 eV and 7.9 at 4.9 eV.", "Light of 589 nm lies above the direct gap, so the index there is the real part of a complex one, which we haven't tested and which can change fast with the wavelength. The mean index doesn't rise from 656 nm to 486, where it is 3.33 and 3.11, so it has no Abbe number.", "Sunlight (AM1.5G) offers 46.4 mA/cm² above the band gap of 1.04 eV, of which a film 500 nm thick on a mirror, with no reflection at its front, absorbs 38.5. With only the radiative loss of a perfect absorber with that gap, a film's efficiency would be 26.2%. That is as uncertain as the absorption near the edge.", "The shift exceeds the gap that it corrects, so the strength of the absorption near the edge is uncertain. Where that absorption is strong, the index is uncertain too, even at long wavelengths. In a magnet one shift for all transitions is crude, and those within an ion's own shell, which colour many such crystals, are missing.", "The remaining notes are on the crystal's structure and ground state.", "Without a U, the gap in r²SCAN of a compound with moments on an open d shell can be several times too narrow."]}, "run_times": {"this_property": ["HSE06 single point with band energies (24 atoms, 18 k-points, bands at 8 k-points, spin-polarised): 49 s on 32 vCPUs (AMD EPYC).", "r²SCAN single point with independent-particle optics (24 atoms, 80 k-points, 40-point k-mesh for the optics, 321 bands, k·p interpolation between the k-points, spin-polarised): 2.6 min on 16 vCPUs (AMD EPYC).", "r²SCAN single point with independent-particle optics (24 atoms, 80 k-points, 1 k-point for the optics, 70 empty bands, spin-polarised): 70 s on 16 vCPUs (AMD EPYC).", "Together these used 87 vCPU-minutes."]}}